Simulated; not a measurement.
{"formula": "Ti3Rh4Al8", "space_group": "Fm-3m", "property": "orbital make-up of the electronic states", "method": {"name": "r²SCAN, with Löwdin's projections of the states", "program": "our DFT code", "known_error": "In our tests on 61 crystals, our DFT code and VASP agreed within 0.05 eV on a centre and 1 point on a share nine times in ten, but another choice of orbitals often changes a share by 10 to 60% of itself, and typically moves a centre by 0.1 eV, or by 0.3 for an early metal's d and 0.7 for a metal's p."}, "notes": ["Our DFT code projects the states on free atoms' orbitals, made orthogonal by Löwdin's method, and our own script averages over energy, so counts and shares are approximate.", "A shell's centre is the mean energy of the middle 80% of its filled states, over all its element's atoms, and its marks are the means around their 10% and 90% points. Its count includes its share of the bonds, so a formally empty shell has one too.", "Energies are from the Fermi level, and states are counted down to −12 eV, or −17 for Ti 3d and Al 3p. A shell may have gaps between its marks, so its centre is a mean and needn't be a level. Weight in a distant band can pull a mark far out, and the centre too.", "Densities of states are of both spins, and are converged to about 5%, except beside narrow peaks and in dips. Those at the Fermi level are averaged over about 0.1 eV, so beside a steep edge they take in its tail.", "The rest of the states lies in shells that aren't named, such as most elements' outer s, or in no orbital, as between the atoms. Most metals' empty p shells aren't projected on, so their neighbours' counts and shares take in part of that weight."], "caution": "The crystal's structure or ground state is in some doubt; see the notes after the results.", "structure": {"cell": {"a": 12.094}, "sites": [["Ti", "24e", 0.2094, 0, 0], ["Rh", "4a", 0, 0, 0], ["Rh", "4b", 0.5, 0.5, 0.5], ["Rh", "24d", 0, 0.25, 0.25], ["Al", "32f", 0.1571, 0.1571, 0.1571], ["Al", "32f", 0.3788, 0.3788, 0.3788]], "relaxed_in": "r²SCAN", "starting_structure": "a calculated one from the Alexandria database"}, "values": {"filled_shells": {"Ti 3d": {"electrons_per_atom": 2.9, "centre_eV": -1.83, "lower_mark_eV": -4.8, "upper_mark_eV": -0.3}, "Rh 4d": {"electrons_per_atom": 8.4, "centre_eV": -3.44, "lower_mark_eV": -5.3, "upper_mark_eV": -1.7}, "Al 3p": {"electrons_per_atom": 2.2, "centre_eV": -3.83, "lower_mark_eV": -7.6, "upper_mark_eV": -0.9}}, "states_at_the_fermi_level_per_eV_per_atom": 0.35, "mean_states_per_eV_per_atom_in_ranges_from_the_fermi_level": {"−1.5 to 0 eV": 0.5, "−0.3 to 0 eV": 0.34, "0 to 0.3 eV": 0.39, "0 to 1.5 eV": 0.66}, "shares_at_the_fermi_level_percent": {"Ti 3d": 48, "Al 3p": 24, "Rh 4d": 20, "the rest": 8}, "states_at_the_fermi_level_per_eV_per_atom_of_its_element": {"Ti 3d": 0.83, "Rh 4d": 0.26, "Al 3p": 0.16}}, "ground_state": {"method": "r²SCAN", "program": "our DFT code", "energy_above_hull_meV_per_atom": 22, "magnetic_order": "antiferromagnetic", "kind_of_order_is_decided_in_this_method": false}, "notes_on_the_results": {"notes": ["Within 1.5 eV of the Fermi level the density of states, per eV and atom and averaged over about 0.1 eV, is highest (1.06) at +0.90 eV. Within 1.5 eV of the Fermi level it is lowest (0.31) at −0.10 eV.", "The remaining notes are on the crystal's structure and ground state.", "The magnetic order is undecided, since the lowest states are too close to rank with confidence. Only some starts reach its moments, and DFT often gives such a metal moments that the real one lacks, so this one's may not be real."]}, "run_times": {"this_property": ["Our DFT code, r²SCAN single point with density of states (60 atoms, 48 k-points, 384-point k-mesh for the density of states, spin-polarised): 7.6 min on 16 vCPUs (Intel Xeon)."]}}